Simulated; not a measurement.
{"formula": "RbGeH", "space_group": "P2_1/m", "property": "effective masses", "method": {"name": "r²SCAN+rVV10 without spin–orbit coupling or phonons, as the bare bands' conductivity masses, averaged over each edge's carriers at 300 K", "program": "The DFT code and BoltzTraP2 26.3.1", "known_error": "In our tests against HSE06 with spin–orbit coupling, r²SCAN's mean masses were 8% off for the electrons of 12 semiconductors and 13% off for the holes of nine, which were mostly too light."}, "notes": ["The layers lie in the ab plane.", "A carrier's mass is the harmonic mean over directions.", "The distance to the next band is the least at one k-point, among the states within 0.1 eV of the edge.", "Coordinates of k are in the reciprocal axes of the conventional cell."], "caution": "The crystal's structure or ground state is in some doubt; see the notes after the results.", "structure": {"cell": {"a": 5.319, "b": 4.159, "c": 7.114, "beta": 110.43}, "sites": [["Rb", "2e", 0.1665, 0.25, 0.3012], ["Ge", "2e", 0.4235, 0.25, 0.8817], ["H", "2e", 0.1328, 0.25, 0.9024]], "relaxed_in": "r²SCAN+rVV10", "starting_structure": "a calculated one from the Open Quantum Materials Database"}, "values": {"electron_mass_mₑ": 0.19, "electron_masses_by_direction_mₑ": {"along b": 0.088, "at 13° from the normal to the ab plane": 0.28, "at 13° from a": 1.4}, "electron_mass_within_layers_mₑ": 0.16, "electron_density_of_states_mass_mₑ": 0.48, "effective_density_of_conduction_states_at_300_K_per_cm3": 8.4e+18, "conduction_bottom_at": "near k = (0.15, 0, 0.36)", "distance_to_the_next_conduction_band_eV": 1.16, "hole_mass_mₑ": 1.3, "hole_masses_by_direction_mₑ": {"at 15° from [101]": 0.74, "along b": 1.8, "at 3° from [10−1]": 2.3}, "hole_mass_within_layers_mₑ": 1.5, "hole_density_of_states_mass_mₑ": 2.1, "effective_density_of_valence_states_at_300_K_per_cm3": 7.8e+19, "valence_top_at": "near k = (0.4, 0, 0.19)", "distance_to_the_next_valence_band_eV": 0.64}, "ground_state": {"method": "r²SCAN+rVV10", "program": "dft", "energy_above_hull_meV_per_atom": 4, "magnetic_order": "none"}, "notes_on_the_results": {"notes": ["The remaining notes are on the crystal's structure and ground state.", "At its size, the gap in r²SCAN+rVV10 is typically 20 to 40% too narrow, by our tests, and can be under half the real one."]}, "run_times": {"this_property": ["r²SCAN+rVV10 single point with band energies, 2 runs (6 atoms, 150 k-points): 4 s (bands at 2 k-points) and 7 s (bands at 104 k-points) on 4 vCPUs (AMD EPYC).", "r²SCAN+rVV10 single point with band energies, 4 runs (6 atoms, 150 k-points): from 6 s (bands at 275 k-points) to 8 s (bands at 320 k-points) on 16 vCPUs (AMD EPYC), summing to 26 s.", "BoltzTraP2, band interpolation and Boltzmann transport (6 atoms, 2 bands, 590 irreducible k-points): 6 s on 4 vCPUs (AMD EPYC).", "Together these used 8.1 vCPU-minutes."]}}